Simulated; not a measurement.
{"property": "how strain changes a hop's barrier", "host": "monoclinic ZrO2", "formula": "ZrO2", "defect": "an interstitial Ru", "symbol": "Ru_i", "method": "Plane-wave PAW DFT, in a supercell of 144 sites with one k-point away from Γ, Gaussian smearing of 0.01 eV and no symmetry, at 0 K and without vibrations, dispersion or spin–orbit coupling. The starts are the lowest form and the highest saddle of the lowest path for long-range travel that a search with elastic bands had found in r²SCAN, without strain and with an older build. r²SCAN relaxed the atoms to 0.005 eV/Å without strain, and to 0.01 at each strain of the series. The saddle, to twice those forces, came from a minimum-mode search that tested its curvature and order once but not its ends, and was mostly followed by relaxations across that mode and our own Newton steps along it. HSE06 and PBEsol each moved the atoms again, without strain. Each method has its own lattice and elastic constants, and its cutoff's middle is 570 eV in r²SCAN, 510 eV in HSE06 and 510 eV in PBEsol. Each relaxed cell was searched for lower electronic states, with an open shell's net spin held. A strained one starts from the unstrained structure and magnetic order, so another form may come lower under strain. Dipoles come from the stress less the perfect supercell's, averaged over the defect's own symmetry. Charged formation energies have Kumagai and Oba's correction, with r²SCAN's static permittivity and its slope in the strain. Their dipoles take the band edge's own slope, in place of the program's estimated offset. A barrier is a plain difference of energies.", "known_error": "This kind missed its check against measurements. The main methods missed five measured migration volumes, all small, by 93% of their mean size on average. Only one was in a host with a gap, germanium, where r²SCAN has the right sign but over twice the size. No saddle's anisotropy was checked. A migration volume can depend on the supercell's size, mostly in oxides and Ge. In r²SCAN a larger supercell changed 13 of 77 migration volumes by over 10% and 0.5 Å³, with a median of 19% among those. Ten of them were among the 32 in oxides, and two among the five in Ge.", "definitions": "Strain and stress are positive in tension. The conventional cell's a lies along x and its b in the plane of x and y, and tensors are listed as xx, yy, zz, yz, xz and xy. The elastic dipole is minus the formation energy's slope in the strain, with the atoms' chemical potentials fixed. The relaxation volume is that energy's slope in the pressure, where 1 Å³ is 6.24 meV/GPa. It's the crystal's change of volume at a fixed number of sites. An atom's listed neighbours are only its nearest, and may leave out bonds that are over about a tenth longer. A charged defect's values depend on where its electrons go, and have the Fermi level tied to the valence band's top unless they name the conduction band. Where a strain splits either edge, dipoles and slopes take its mean. The barrier is the saddle's energy over the lowest form's, which needn't lie beside it, and leaves out the defect's formation. The migration dipole is the saddle's less the mean over the lowest form's orientations, and a positive migration volume means that pressure raises the barrier. Under biaxial strain the crystal is a film on the named plane with a free face, and under uniaxial stress a bar along the named direction with free sides, both by linear elasticity.", "notes": ["Another path's top lay within 0.15 eV of this saddle, and could come lower under strain.", "This charge needn't be the stable one at a given Fermi level.", "Without strain, one such path runs only along one line, or any equivalent one, and the search found none as low that spreads further.", "All the methods share a supercell and k-point that needn't have the host's symmetry. Where an unpaired electron has nearly equal orbitals to choose from, that can pick one or turn the dipole.", "In r²SCAN the correction for the charge's images gives +3 Å³ of the relaxation volume of the lowest form, which is less sure for that.", "At some strains the program doubted the state or energy of the saddle (changed_orbitals)."], "host_crystal": {"space_group": "P2_1/c", "a_b_c_Å": {"r²SCAN": [5.153, 5.225, 5.33], "HSE06": [5.15, 5.197, 5.323], "PBEsol": [5.128, 5.211, 5.296]}, "β_in_r²SCAN_degrees": 99.4, "volume_per_atom_Å3": {"r²SCAN": 11.8, "HSE06": 11.71, "PBEsol": 11.63}, "bulk_modulus_GPa": {"r²SCAN": 176, "HSE06": 203, "PBEsol": 170}, "elastic_constants_in_r²SCAN_GPa": {"C11": 320, "C12": 175, "C13": 88, "C15": 48, "C22": 399, "C23": 166, "C25": -6, "C33": 248, "C35": 9, "C44": 86, "C46": -10, "C55": 89, "C66": 130}, "band_gap_eV": {"r²SCAN": 4.15, "HSE06": 5.3, "PBEsol": 3.59}, "gap_under_pressure_meV_per_GPa": {"r²SCAN": 0.8, "HSE06": -3.6, "PBEsol": 6.0}}, "lowest_form": {"charge": 4, "net_spin_μB": 2, "structure_in_r²SCAN": {"point_group_within_0.04_Å": "-1", "in_words": "One Ru lies between the sites, with 6 O at 1.91 to 2.13 Å and 2 Zr at 2.64 Å. The host's other largest moves are O by 0.54 Å, O by 0.54 Å, Zr by 0.37 Å and Zr by 0.37 Å. The largest moments, in μB, are 1.31 on Ru, 0.20 on O and 0.20 on O.", "nearest_atoms_Å": ["Ru 0.00 0.00 0.00", "O 0.11 -0.80 1.73", "O -0.11 0.80 -1.73", "O 0.55 -1.71 -0.86", "O -0.55 1.71 0.86", "O -1.88 -1.00 0.00", "O 1.88 1.00 0.00", "Zr -1.97 0.29 1.74", "Zr 1.97 -0.29 -1.74"]}, "Bader_charges_and_volumes_in_r²SCAN": "Ru +1.69 e and 10.2 Å³; the perfect host's O -1.34 e and 12.7 Å³; the perfect host's Zr +2.69 e and 10.0 Å³", "elastic_dipole_eV": {"r²SCAN": [1.7, 23.3, 14.6, -0.8, -2.3, -10.6], "HSE06": [5.6, 23.3, 20.8, -0.7, -3.3, -10.8], "PBEsol": [-0.9, 22.3, 11.6, -0.6, -1.3, -9.9]}, "relaxation_volume_Å3": {"r²SCAN": 9.0, "HSE06": 12.4, "PBEsol": 6.5}, "relaxation_volume_with_the_Fermi_level_at_the_conduction_band_Å3": {"r²SCAN": 9.5, "HSE06": 10.1, "PBEsol": 10.3}}, "saddle": {"charge": 4, "net_spin_μB": 2, "structure_in_r²SCAN": {"point_group_within_0.04_Å": "1", "in_words": "One Ru lies between the sites, with 5 O at 1.86 to 2.05 Å. One Zr lies between the sites, with 5 O at 1.93 to 2.14 Å and 1 O at 2.50 Å. A site of Zr, which in the perfect crystal has 7 neighbours at a mean 2.16 Å, is empty, with 6 O at 2.14 to 2.34 Å and 1 O at 2.53 Å from its middle. The host's other largest moves are O by 0.37 Å. The largest moments, in μB, are 1.31 on Ru, 0.24 on O and 0.13 on O.", "nearest_atoms_Å": ["Zr 1.19 0.14 -0.77", "Ru -1.39 -0.01 0.32", "O -1.72 -1.35 1.56", "O -0.93 -1.12 -1.17", "O 2.04 0.98 0.74", "O -3.09 0.86 0.62", "O 1.38 -1.76 -0.27", "O -1.08 1.37 1.73", "O -0.52 1.35 -0.95", "O 2.24 1.67 -1.78", "O 1.74 -0.69 -2.67", "O 0.89 -0.78 2.48"]}, "Bader_charges_and_volumes_in_r²SCAN": "Ru +1.62 e and 11.8 Å³; Zr +2.52 e and 10.3 Å³", "elastic_dipole_eV": {"r²SCAN": [10.9, 38.6, 21.7, 0.5, 3.9, 2.2], "HSE06": [13.8, 39.5, 28.3, 0.4, 2.9, 2.3], "PBEsol": [8.7, 36.5, 17.9, 0.6, 4.5, 2.2]}, "relaxation_volume_Å3": {"r²SCAN": 14.9, "HSE06": 18.5, "PBEsol": 12.2}, "relaxation_volume_with_the_Fermi_level_at_the_conduction_band_Å3": {"r²SCAN": 15.4, "HSE06": 16.2, "PBEsol": 16.0}}, "hop": {"largest_moves_between_its_ends": "Ru by (2.2, -0.1, 1.2) Å", "barrier_eV": {"r²SCAN": 2.93, "HSE06": 3.0, "PBEsol": 2.85}, "migration_dipole_eV": {"r²SCAN": [9.0, 15.2, 7.0, 0.5, 6.2, 2.2], "HSE06": [8.1, 16.1, 7.4, 0.4, 6.2, 2.3], "PBEsol": [9.5, 14.1, 6.2, 0.6, 5.8, 2.2]}, "migration_volume_Å3": {"r²SCAN": 5.7, "HSE06": 6.0, "PBEsol": 5.6}, "slopes_of_the_barrier": {"meV_per_%_of_biaxial_strain": {"(0 0 1)": {"r²SCAN": -149, "HSE06": -145, "PBEsol": -157}}, "meV_per_%_of_strain_under_uniaxial_stress": {"[1 0 0]": {"r²SCAN": 12, "HSE06": 25, "PBEsol": 0}}}, "classical_rates_with_an_assumed_prefactor_of_1e13_per_s": {"at_400_°C": {"log10_of_hops_per_s": {"r²SCAN": -8.9, "HSE06": -9.5, "PBEsol": -8.4}, "factor_at_1_GPa_of_pressure": {"r²SCAN": 0.54, "HSE06": 0.52, "PBEsol": 0.55}, "range_of_the_methods_in_decades": 1.1}}}, "agreement_of_the_methods": "Each of the defect's volumes and slopes has 3 methods. Of the 7 that aren't close to zero, they agree on every sign, and their range is a median 8% of the largest size.", "series_in_r²SCAN": {"hydrostatic_pressure": {"volume_change_%": [-1.5, 0.0, 1.5], "pressure_GPa": [2.44, 0.0, -2.84], "lowest_form": {"mean_distance_from_Ru_to_its_6_nearest_O_Å": [2.01, 2.012, 2.013]}, "saddle": {"mean_distance_from_Ru_to_its_5_nearest_O_Å": [1.943, 1.95, 1.956]}, "barrier_eV": [3.026, 2.93, 2.836]}, "biaxial_strain_on_(0 0 1)": {"strain_%": [-2.0, -1.0, 0.0, 1.0, 2.0], "stress_GPa": [-7.99, -4.03, 0.0, 3.92, 7.67], "volume_change_per_unit_strain": 0.99, "lowest_form": {"mean_distance_from_Ru_to_its_6_nearest_O_Å": [2.009, 2.01, 2.012, 2.012, 2.013]}, "saddle": {"mean_distance_from_Ru_to_its_5_nearest_O_Å": [1.955, 1.951, 1.95, 1.95, 1.95]}, "barrier_eV": [3.203, 3.074, 2.93, 2.778, 2.624]}, "uniaxial_stress_along_[1 0 0]": {"strain_%": [-1.0, 0.0, 1.0], "stress_GPa": [-2.08, 0.0, 2.22], "volume_change_per_unit_strain": 0.52, "lowest_form": {"mean_distance_from_Ru_to_its_6_nearest_O_Å": [2.013, 2.012, 2.01]}, "saddle": {"mean_distance_from_Ru_to_its_5_nearest_O_Å": [1.948, 1.95, 1.951]}, "barrier_eV": [2.924, 2.93, 2.949]}}, "run_times": ["r²SCAN relaxation and search for lower states of the perfect supercell, in the DFT code (144 atoms): 147 s on 8 vCPUs (AMD EPYC).", "r²SCAN relaxation and search for lower states, in the DFT code (145 atoms): 1,160 s on 8 vCPUs (Intel Xeon).", "r²SCAN relaxations and searches for lower states under strain of the perfect supercell, in the DFT code, 3 runs (144 atoms): 333 to 593 s each on 8 vCPUs (AMD EPYC).", "r²SCAN relaxations and searches for lower states under strain, in the DFT code (145 atoms): 2,877 s on 8 vCPUs (AMD EPYC).", "r²SCAN saddle search and search for lower states, in the DFT code (145 atoms): 6,871 s on 8 vCPUs (Intel Xeon).", "r²SCAN saddle searches and searches for lower states under strain, in the DFT code (145 atoms): 11,855 s on 8 vCPUs (AMD EPYC).", "HSE06 relaxation and search for lower states of the perfect supercell, in the DFT code (144 atoms): 37 s on one H200.", "HSE06 relaxation and search for lower states, in the DFT code (145 atoms): 1,563 s on 16 vCPUs (Intel Xeon 6975P-C).", "HSE06 saddle search and search for lower states, in the DFT code (145 atoms): 6,372 s on 16 vCPUs (AMD EPYC 9755).", "PBEsol relaxation and search for lower states of the perfect supercell, in the DFT code (144 atoms): 89 s on 8 vCPUs (AMD EPYC).", "PBEsol relaxation and search for lower states, in the DFT code (145 atoms): 156 s on 8 vCPUs (AMD EPYC).", "PBEsol saddle search and search for lower states, in the DFT code (145 atoms): 1,203 s on 8 vCPUs (AMD EPYC)."]}